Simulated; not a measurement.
{"formula": "SrSb3Te6", "space_group": "P2_1/m", "property": "Mössbauer parameters", "of": {"nucleus": "121Sb"}, "method": {"name": "r²SCAN+rVV10", "program": "dft", "known_error": "In our tests its isomer shifts missed 16 measured ones by 0.5 mm/s on average, and its quadrupole couplings missed 83 measured ones of various elements, three of them Sb's, by 10% in the median."}, "notes": ["The parameters are for atoms at rest. Velocities are for the γ ray of 37.13 keV. The coupling is eQVzz, for the ground level's tabulated quadrupole moment Q of −543 mb (Stone, IAEA, INDC(NDS)-0833, 2021). A site's number counts its element's sites in the structure's order.", "The isomer shift is against InSb, from the density at the nucleus by a straight line that is fitted to the measured shifts of 16 sites. In our tests that line put InSb itself at +0.47 mm/s, and not at zero. How well it ranks similar crystals hasn't been tested.", "Spin–orbit coupling is left out, which can move the gradients at and beside Sb and Te. In our tests it moved some heavy elements' by next to nothing, and Bi's in Bi₂Se₃ by over half.", "Where the asymmetry is near 1, the signs and Vzz's axis say little."], "structure": {"cell": {"a": 13.21, "b": 4.239, "c": 13.295, "beta": 112.98}, "sites": [["Sr", "2e", 0.0441, 0.25, 0.2121], ["Sb", "2e", 0.1481, 0.25, 0.6158], ["Sb", "2e", 0.4573, 0.25, 0.3517], ["Sb", "2e", 0.7108, 0.25, 0.9415], ["Te", "2e", 0.1057, 0.25, 0.9875], ["Te", "2e", 0.3766, 0.25, 0.553], ["Te", "2e", 0.469, 0.25, 0.1327], ["Te", "2e", 0.7349, 0.25, 0.7384], ["Te", "2e", 0.7867, 0.25, 0.22], ["Te", "2e", 0.9215, 0.25, 0.5843]], "relaxed_in": "r²SCAN+rVV10", "starting_structure": "a calculated one from the Alexandria database"}, "values": {"sites": {"Sb1": {"isomer_shift_mm_per_s": -5.45, "quadrupole_coupling_mm_per_s": 2.12, "Vzz_1e21_V_per_m2": -4.85, "asymmetry": 0.58, "Vzz_axis": "at 27° to its shortest bond (to Te)"}, "Sb2": {"isomer_shift_mm_per_s": -5.95, "quadrupole_coupling_mm_per_s": -0.72, "Vzz_1e21_V_per_m2": 1.65, "asymmetry": 0.56, "Vzz_axis": "at 50° to its shortest bond (to Te)"}, "Sb3": {"isomer_shift_mm_per_s": -4.61, "quadrupole_coupling_mm_per_s": 2.43, "Vzz_1e21_V_per_m2": -5.54, "asymmetry": 0.82, "Vzz_axis": "along c (towards a neighbouring Te)"}}, "mean_isomer_shift_mm_per_s": -5.34}, "ground_state": {"method": "r²SCAN+rVV10", "program": "dft", "energy_above_hull_meV_per_atom": 65, "magnetic_order": "none"}, "notes_on_the_results": {"notes": ["By Löwdin's projections, Sb1's valence shell holds 1.88 s and 2.72 p electrons, of which the p orbital along the axis of Vzz holds 0.93 electrons, and the two across it 0.89 each on average; Sb2's valence shell holds 1.91 s and 2.71 p electrons, of which the p orbital along the axis of Vzz holds 0.89 electrons, and the two across it 0.91 each on average; Sb3's valence shell holds 1.86 s and 2.78 p electrons, of which the p orbital along the axis of Vzz holds 0.94 electrons, and the two across it 0.92 each on average. These counts move charge from anions to cations, so they compare only between sites with like neighbours, and to about 0.03 electron. In our tests an imbalance of under 0.2 electron followed the gradient poorly. In a few test crystals an s electron was worth about −19 mm/s of shift, and a p electron +1."]}, "run_times": {"this_property": ["r²SCAN+rVV10 single point with electric field gradients, 2 runs (20 atoms): 48 s (140 k-points) and 54 s (264 k-points) on 16 vCPUs (Intel Xeon).", "r²SCAN+rVV10 single point (20 atoms, 140 k-points): 77 s on 16 vCPUs (Intel Xeon).", "Together these used 48 vCPU-minutes."]}}